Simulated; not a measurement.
{"formula": "Cs3Mo2Br9", "space_group": "P6_3/mmc", "property": "orbital make-up of the electronic states", "method": {"name": "r²SCAN+U+rVV10 (U = 2.7 eV on Mo), with Löwdin's projections of the states", "program": "our DFT code", "known_error": "In our tests on eleven compounds of Cr to Ni, VASP's U, which acts on other orbitals than our DFT code's, gave the d states 1 to 9 points more of the valence edge, in one made the lowest empty state another band's, and moved the d states' centre up by up to 0.4 eV and the anion's p down by up to 0.6 in the five where those were compared, while another choice of orbitals often changes a share by 10 to 60% of itself."}, "notes": ["Our DFT code projects the states on free atoms' orbitals, made orthogonal by Löwdin's method, and our own script averages over energy, so counts and shares are approximate.", "A shell's centre is the mean energy of the middle 80% of its filled states, over all its element's atoms, and its marks are the means around their 10% and 90% points. Its count includes its share of the bonds, so a formally empty shell has one too.", "Energies are from the valence-band top, and states are counted down to −17 eV. A shell may have gaps between its marks, so its centre is a mean and needn't be a level. Weight in a distant band can pull a mark far out, and the centre too.", "The U lowers the filled states of the shell that it acts on and raises the empty ones, so these figures depend on its size.", "The shares of the highest filled and the lowest empty state are means over any states that are degenerate with them. Those within 0.3 eV can differ, since a flatter band nearby can outweigh that state.", "The rest of the states lies in shells that aren't named, such as most elements' outer s, or in no orbital, as between the atoms. Most metals' empty p shells aren't projected on, so their neighbours' counts and shares take in part of that weight.", "The empty d shell of Cs isn't projected on, so the other atoms' shares take in part of that weight.", "These states are calculated without spin–orbit coupling, which would split Br 4p and Cs 5p.", "The remaining notes are on the crystal's structure and ground state.", "r²SCAN+U+rVV10 can choose the wrong magnetic order, or give one to a crystal that really has none."], "caution": "The crystal's structure or ground state is in some doubt; see the notes after the results.", "structure": {"cell": {"a": 7.562, "c": 18.949}, "sites": [["Cs", "2b", 0, 0, 0.25], ["Cs", "4f", "1/3", "2/3", 0.0732], ["Mo", "4f", "1/3", "2/3", 0.6621], ["Br", "6h", 0.5046, 0.0092, 0.25], ["Br", "12k", 0.17, 0.34, 0.5878]], "relaxed_in": "r²SCAN+U+rVV10 (U = 2.7 eV on Mo)", "starting_structure": "a measured one from the Crystallography Open Database"}, "values": {"filled_shells": {"Cs 5p": {"electrons_per_atom": 6.0, "centre_eV": -6.83, "lower_mark_eV": -7.0, "upper_mark_eV": -6.6}, "Mo 4d": {"electrons_per_atom": 4.7, "centre_eV": -2.53, "lower_mark_eV": null, "upper_mark_eV": -0.2}, "Br 4p": {"electrons_per_atom": 5.5, "centre_eV": -1.77, "lower_mark_eV": -3.5, "upper_mark_eV": -0.4}}, "shares_within_0.3_eV_of_the_valence_band_top_percent": {"Br 4p": 68, "Mo 4d": 30, "the rest": 2}, "shares_within_0.3_eV_of_the_conduction_band_bottom_percent": {"Mo 4d": 59, "Br 4p": 32, "the rest": 8}, "shares_of_the_highest_filled_state_percent": {"Br 4p": 68, "Mo 4d": 30, "the rest": 1}, "shares_of_the_lowest_empty_state_percent": {"Mo 4d": 61, "Br 4p": 29, "the rest": 10}}, "ground_state": {"method": "r²SCAN+U+rVV10", "program": "our DFT code", "energy_above_hull_meV_per_atom": 0, "magnetic_order": "antiferromagnetic"}, "notes_on_the_results": {"notes": ["Part of Mo 4d lies far down, among the s bands, which pull its lower mark down to −5.3 eV, so that isn't given as a value.", "The highest energy at which Cs 5p holds most of the states is −6.69 eV, and the next band begins 2.05 eV above that.", "The remaining notes are on the crystal's structure and ground state.", "The gap in r²SCAN+U+rVV10 may be too narrow, but a U on Mo or W can also open a gap in a crystal that is really a metal.", "A U works against bonds between atoms of Mo or W, and favours moments in their place: in our tests with r²SCAN, it removed the pairs of MoO₂'s measured structure, and took the real La₂Mo₂O₇ from 9 to 67 meV per atom above the hull. Here such atoms have moments and lie near enough to bond, so those moments, the structure and any gap may be false, and the crystal may seem more stable than it is."]}, "run_times": {"this_property": ["Our DFT code, r²SCAN+U+rVV10 single point with density of states (56 atoms, 36 k-points, 120-point k-mesh for the density of states, spin-polarised): 8.7 min on 16 vCPUs (AMD EPYC)."]}}